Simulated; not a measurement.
{"formula": "LiTlPu2Te4", "space_group": "Cm", "property": "Bader charges", "method": {"name": "r²SCAN+rVV10, with Bader's analysis of the density", "program": "our DFT code", "known_error": "In our tests on over 100 crystals, our DFT code's and VASP's mean charges of an element differed by 0.01 e in the median, and by about 0.3 e at most, in perchlorates, where our DFT code's match a calculation with all the electrons."}, "notes": ["Sites are numbered by element in the order of the structure's list, and are given only where an element's atoms differ by 0.05 e or more.", "A Bader charge is not an oxidation state: in a salt it's usually smaller, and in an alloy it also counts how the atoms share the space.", "Our own script averages the atoms' charges, and gives any maximum of the density on a bond between two like atoms of a non-metal or metalloid to those atoms.", "The values leave out spin–orbit coupling.", "The remaining notes are on the crystal's structure and ground state.", "A partly filled 5f shell has several states in r²SCAN, and a calculation can end in one that is up to 0.1 eV per atom above the lowest, with another gap and another ranking of the magnetic orders. An order of the 5f electrons can distort a crystal far more here than it really does: in our tests it strained a cubic one by 3.5%.", "With moments on an open 5f shell, the gap in r²SCAN+rVV10 was typically one to two thirds of HSE06's in our tests, both without spin–orbit coupling, which may narrow them.", "With spin–orbit coupling a gap in r²SCAN+rVV10 is usually too narrow, so it needn't be nearer the real one than the gap without.", "r²SCAN+rVV10 can choose the wrong magnetic order, or give one to a crystal that really has none."], "caution": "The crystal's structure or ground state is in some doubt; see the notes after the results.", "values": {"mean_charges_e": {"Li": 0.87, "Tl": 0.54, "Pu": 1.6, "Te": -1.15}, "charges_of_unlike_sites_e": {"Te1": -1.12, "Te2": -1.12, "Te3": -1.12, "Te4": -1.13, "Te5": -1.21, "Te6": -1.22, "Te7": -1.14, "Te8": -1.12}, "mean_basin_volumes_Å3": {"Li": 3.7, "Tl": 32.5, "Pu": 23.5, "Te": 45.3}}, "structure": {"cell": {"a": 14.908, "b": 4.546, "c": 15.618, "beta": 90.02}, "sites": [["Li", "2a", 0, 0, 0], ["Li", "2a", 0.3139, 0, 0.5002], ["Tl", "2a", 0.0426, 0, 0.4791], ["Tl", "2a", 0.2665, 0, 0.9778], ["Pu", "2a", 0.5127, 0, 0.1832], ["Pu", "2a", 0.5301, 0, 0.8099], ["Pu", "2a", 0.7796, 0, 0.3092], ["Pu", "2a", 0.7968, 0, 0.6845], ["Te", "2a", 0.141, 0, 0.258], ["Te", "2a", 0.1677, 0, 0.757], ["Te", "2a", 0.4141, 0, 0.3578], ["Te", "2a", 0.4317, 0, 0.6331], ["Te", "2a", 0.599, 0, 0.0007], ["Te", "2a", 0.7133, 0, 0.5009], ["Te", "2a", 0.8791, 0, 0.1317], ["Te", "2a", 0.8968, 0, 0.8586]], "relaxed_in": "r²SCAN+rVV10", "starting_structure": "a calculated one from the Alexandria database"}, "ground_state": {"method": "r²SCAN+rVV10", "program": "our DFT code", "energy_above_hull_meV_per_atom": 31, "magnetic_order": "ferrimagnetic"}, "notes_on_the_results": {"notes": ["The remaining notes are on the crystal's structure and ground state.", "The crystal's structure is within 0.1 Å of space group Cmc2_1.", "The crystal's relaxation began in space group Cmcm with 16 atoms in the primitive cell, and didn't keep that symmetry.", "The ground state's moments on plutonium are the spins alone, without the orbital moments that spin–orbit coupling brings. The real moments on plutonium, and their order, may be quite different, or they may vanish.", "Against the structure on which the magnetic orders were first compared, the lowest one's relaxation shifts atoms by up to 0.29 Å.", "The ground state's band edges weren't searched for again with spin–orbit coupling, so its gap with that may be too wide."]}, "run_times": {"this_property": ["Our DFT code, r²SCAN+rVV10 single point with Bader charges (16 atoms, 80 k-points, spin-polarised): 8.4 min on 16 vCPUs (Intel Xeon)."]}}